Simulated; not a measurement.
{"material": "amorphous Si₈₄Ba₆B₅La₅ oxynitride with 22% N", "nominal_atomic_percent": {"B": 1.85, "Ba": 2.22, "La": 1.85, "N": 13.86, "O": 49.14, "Si": 31.08}, "how_its_cells_were_made": "The learned potential PET-MAD-S 1.6 cooled 6 melts of about 99 atoms (starting temperature 4300 to 4500 K) at 120 K/ps, with its pressure corrected to DFT's, to 45% of their starting temperature, and then to 300 K in a few ps. VASP, in r²SCAN+rVV10 without spin, then relaxed each glass's atoms and volume at 0 K. Springs kept the hot anions from pairing. So fast a quench leaves more disorder than a real glass has, and the composition may really crystallise or unmix.", "cell": "Number 6 of 6. One cell's values scatter about the glass's.", "atoms_in_the_cell": {"B": 2, "Ba": 2, "La": 1, "N": 13, "O": 47, "Si": 30}, "structure": {"method": "A learned potential's quench, last relaxed in r²SCAN+rVV10 by our DFT code.", "cubic_cell_side_angstrom": 11.228, "positions_angstrom": {"B": [[4.47, 11.07, 11.08], [3.01, 4.3, 10.58]], "Ba": [[9.21, 3.74, 3.19], [10.02, 7.18, 9.53]], "La": [[2.39, 8.39, 10.18]], "N": [[9.5, 1.24, 3.66], [10.64, 6.83, 3.24], [4.6, 3.13, 7.35], [1.03, 0.24, 3.62], [0.34, 1.63, 5.56], [4.03, 1.13, 0.46], [8.39, 10.83, 10.09], [10.66, 0.88, 9.36], [6.72, 4.36, 3.84], [0.28, 5.84, 5.33], [9.86, 9.78, 7.94], [2.82, 1.47, 5.94], [9.43, 7.89, 5.89]], "O": [[5.28, 0.54, 6.5], [2.1, 4.79, 0.28], [0.52, 9.53, 9.76], [0.68, 8.86, 6.62], [4.63, 8.05, 3.74], [9.11, 8.34, 1.56], [10.9, 3.51, 9.86], [7.12, 8.42, 3.29], [6.87, 9.04, 0.64], [6.4, 6.77, 5.21], [6.64, 4.25, 9.11], [10.95, 4.0, 1.16], [8.23, 2.2, 9.4], [2.88, 9.25, 5.32], [2.91, 8.96, 8.1], [4.67, 5.49, 7.89], [1.55, 11.23, 1.04], [7.02, 1.88, 2.91], [2.75, 9.56, 2.71], [8.59, 4.25, 10.98], [2.15, 7.21, 3.64], [7.46, 10.77, 7.31], [1.11, 11.19, 7.67], [1.96, 2.57, 1.71], [3.68, 10.0, 10.99], [2.46, 6.99, 6.45], [6.94, 4.62, 6.57], [2.24, 4.56, 6.73], [4.16, 3.73, 10.97], [4.9, 3.1, 2.17], [9.57, 1.9, 0.32], [7.95, 10.7, 2.29], [1.39, 4.83, 2.93], [7.25, 0.13, 4.77], [1.26, 2.52, 8.05], [0.53, 6.23, 8.12], [4.97, 2.36, 4.66], [5.98, 9.3, 5.62], [7.25, 8.95, 9.21], [0.16, 7.35, 0.56], [5.77, 11.03, 10.57], [6.45, 2.66, 0.05], [8.77, 5.54, 4.93], [2.73, 4.49, 9.27], [0.13, 9.35, 2.31], [10.28, 10.42, 5.3], [1.72, 1.92, 10.49]], "Si": [[1.75, 1.27, 4.67], [4.5, 1.91, 6.13], [10.34, 9.16, 6.35], [3.1, 8.5, 3.9], [5.9, 2.99, 3.46], [7.13, 5.33, 5.09], [1.34, 1.38, 6.94], [10.0, 3.44, 11.2], [11.19, 10.59, 8.71], [6.48, 10.78, 6.04], [9.98, 6.68, 4.95], [6.97, 9.95, 10.54], [9.17, 1.08, 10.16], [0.91, 6.18, 3.77], [5.84, 4.36, 7.69], [2.27, 8.58, 6.69], [1.26, 5.91, 6.75], [7.97, 0.65, 3.42], [4.93, 2.61, 0.63], [8.28, 10.07, 8.49], [3.44, 4.39, 7.79], [10.66, 7.91, 1.88], [7.4, 3.35, 10.18], [7.78, 9.12, 2.01], [6.06, 8.15, 4.49], [1.37, 10.35, 2.38], [2.33, 1.35, 0.65], [0.53, 2.19, 9.45], [1.35, 4.07, 1.52], [10.67, 0.52, 4.53]]}}, "density": {"method": "The volume that VASP's r²SCAN+rVV10 gave after the learned potential's quench.", "known_error": "It was 4% from the measured density (root mean square) in 45 oxide glasses and dense films.", "g_per_cm3": 2.59}, "thermal_conductivity": {"method": "Calculated by the harmonic theory of Allen and Feldman, in r²SCAN+rVV10 without spin, by our plane-wave PAW DFT code. That relaxed the cell's atoms again at its volume, to 0.003 eV/Å, and found its force constants by perturbation theory, at 500 eV and Γ. They were interpolated to 4×4×4 wavevectors, with the long-ranged forces of the Born charges. A mode's diffusivity sums its couplings to the others by the heat flux, and we gave that sum's delta function a Gaussian's standard deviation of 1.6 meV, which is four spacings of the lower half of the modes. The modes have Bose–Einstein statistics, and the structure is frozen at every temperature. Anharmonicity, the long free paths of sound waves, any electrons' heat and a film's interfaces are left out.", "known_error": "It usually reads low, and it failed its check on films. For about 55 bulk oxide glasses at room temperature, it gave a median 0.8 of the measured value, and 0.65 to 1.1 for eight in ten. About a quarter of those were measured as diffusivities, which we multiplied by our own heat capacities. For 19 oxide and nitride films the median was 0.8 too, but that range was 0.5 to 1.6, and it predicted the changes between one laboratory's films no better than assuming none. In–Zn and In–Ga–Zn oxides read 0.45 to 0.75, and no oxide of Hf or Zr could be checked. Other temperatures are nearly unchecked, and the cold values can be much lower still, as Si₃N₄'s was at 100 K.", "at_300_k_w_per_m_k": 0.799, "along_x_y_and_z_at_300_k_w_per_m_k": [0.984, 0.637, 0.777], "by_temperature_w_per_m_k": {"100 K": 0.385, "150 K": 0.544, "200 K": 0.656, "250 K": 0.738, "300 K": 0.799, "400 K": 0.884, "500 K": 0.937, "600 K": 0.972}}, "dielectric_response": {"method": "Perturbation theory in r²SCAN+rVV10 by our DFT code, on a shifted 2×2×2 mesh, with the ions' part from the harmonic modes at Γ. One soft mode can dominate that part in a cell.", "known_error": "These weren't themselves checked against measurements. In 356 oxide cells both constants were a median 2% above those of a method in VASP, whose static constant erred by about 25% against measured oxides. That one was 1.6 to 1.8 times too high for five of nine films with much La or Zr, and only 0.4 to 0.6 of the four highest measured constants, those of Nb₂O₅, SrTa₂O₆, LaLuO₃ and a bismuth borate.", "electronic_dielectric_constant": 2.51, "static_dielectric_constant": 5.64, "mean_born_charges_e": {"B": 2.38, "Ba": 2.52, "La": 3.66, "N": -1.96, "O": -1.74, "Si": 3.13}}, "run_times": ["r²SCAN+rVV10 relaxation, perturbation theory with a field and Allen–Feldman sums in our DFT code (95 atoms): 384 s on 16 vCPUs (AMD EPYC)."]}